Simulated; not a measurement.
{"formula": "Ba3GeTe4", "space_group": "Pmn2_1", "property": "band gap", "method": {"name": "HSE06, without phonons or spin–orbit coupling, but for the values that name the coupling", "program": "dft", "known_error": "In our tests on 150 semiconductors to which it gave 1 to 4 eV, HSE06 missed the measured gap by 0.3 eV on average, and was up to about 1 eV too narrow in ionic ones."}, "notes": ["HSE06's band edges were sought on its k-mesh, at points where the ground state's bands lie at or near their edges, and where its own levels pointed to a narrower gap. So a place that symmetry doesn't fix is usually taken from those bands, and is only rough.", "The change that spin–orbit coupling makes to the gap is from HSE06 made self-consistent with it.", "In our tests on 16 gaps under 4 eV, HSE06 with the coupling was 0.2 eV narrower than measured on average, and it can be 1 eV narrower in an ionic crystal.", "Coordinates of k are in the reciprocal axes of the conventional cell."], "values": {"band_gap_eV": 2.26, "gap_type": "indirect", "valence_top_at": "near k = (0.4, 0, 0)", "conduction_bottom_at": "zone-boundary point k = (0, 0.5, 0.5)", "least_direct_gap_eV": 2.49, "least_direct_gap_at": "zone-boundary point k = (0.5, 0.5, 0.5)", "band_gap_with_spin_orbit_eV": 2.05, "least_direct_gap_with_spin_orbit_eV": 2.26}, "structure": {"cell": {"a": 13.615, "b": 6.938, "c": 6.938}, "sites": [["Ba", "2a", 0, 0.2459, 0], ["Ba", "4b", 0.25, 0.2478, 0.4992], ["Ge", "2a", 0, 0.7897, 0.4559], ["Te", "2a", 0, 0.1851, 0.4959], ["Te", "2a", 0, 0.7506, 0.0604], ["Te", "4b", 0.2376, 0.7482, 0.4983]], "relaxed_in": "r²SCAN+rVV10", "starting_structure": "a calculated one from the Alexandria database"}, "ground_state": {"method": "r²SCAN+rVV10", "program": "dft", "energy_above_hull_meV_per_atom": 91, "band_gap_eV": 1.86, "band_gap_with_spin_orbit_eV": 1.68, "magnetic_order": "none"}, "run_times": {"this_property": ["HSE06 single point with band energies (16 atoms, 18 k-points, bands at 7 k-points): 33 s on 32 vCPUs (AMD EPYC).", "HSE06 single point with band energies (16 atoms, 8 k-points, bands at 4 k-points): 34 s on 16 vCPUs (AMD EPYC).", "HSE06+SOC single point with band energies (16 atoms, 8 k-points, bands at 4 k-points): 2.4 min on 32 vCPUs (AMD EPYC).", "Together these used 1.7 vCPU-hours."]}}